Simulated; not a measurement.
{"formula": "Cr5Os", "space_group": "P4/mmm", "property": "Bader charges", "method": {"name": "r²SCAN, with Bader's analysis of the density", "program": "our DFT code", "known_error": "In our tests on over 100 crystals, our DFT code's and VASP's mean charges of an element differed by 0.01 e in the median, and by about 0.3 e at most, in perchlorates, where our DFT code's match a calculation with all the electrons."}, "notes": ["Sites are numbered by element in the order of the structure's list, and are given only where an element's atoms differ by 0.05 e or more.", "A Bader charge is not an oxidation state: in a salt it's usually smaller, and in an alloy it also counts how the atoms share the space.", "Our own script averages the atoms' charges, and gives any maximum of the density on a bond between two like atoms of a non-metal or metalloid to those atoms.", "Electrons between the atoms, as in an electride, count as an atom's unless the density has a maximum there.", "The values leave out spin–orbit coupling.", "The remaining notes are on the crystal's structure and ground state.", "r²SCAN puts the magnetic metals Cr, Fe and Co too low in energy beside many of their compounds, so one that has been made can seem unstable, most of all where that element is among its competing phases.", "r²SCAN can give a metal moments that are too large, or that the real one lacks, and can choose the wrong order."], "structure": {"cell": {"a": 2.924, "c": 9.032}, "sites": [["Cr", "1a", 0, 0, 0], ["Cr", "2g", 0, 0, 0.3226], ["Cr", "2h", 0.5, 0.5, 0.1635], ["Os", "1d", 0.5, 0.5, 0.5]], "relaxed_in": "r²SCAN", "starting_structure": "a calculated one from the Alexandria database"}, "values": {"mean_charges_e": {"Cr": 0.22, "Os": -1.08}, "charges_of_unlike_sites_e": {"Cr1": 0.04, "Cr2": 0.47, "Cr3": 0.05}, "mean_basin_volumes_Å3": {"Cr": 11.7, "Os": 18.6}}, "ground_state": {"method": "r²SCAN", "program": "our DFT code", "energy_above_hull_meV_per_atom": 89, "magnetic_order": "ferrimagnetic"}, "run_times": {"this_property": ["Our DFT code, r²SCAN single point with Bader charges (6 atoms, 1,152 k-points, spin-polarised): 2.0 min on 4 vCPUs (Intel Xeon)."]}}